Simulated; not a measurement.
{"formula": "CaBr2·6H2O", "space_group": "P321", "property": "point defect", "of": {"defect": "interstitial O"}, "method": {"name": "r²SCAN+rVV10 supercell at one k-point, searched from several starting structures in PBEsol, corrected for its size, and set against HSE06's band edges", "program": "VASP 6.6.1, with our DFT code for the band edges and the permittivity, and pydefect 0.10.1 for the correction"}, "notes": ["Charges from +2 to −2 were calculated, in a supercell of 126 atoms whose images lie 11.2 Å apart. There, at one mean-value k-point, away from Γ, VASP relaxed 15 defect structures with PBEsol, and then, with r²SCAN+rVV10, the best at each charge that the defect held. A relaxation stops, often at its first step in the second functional, once it is predicted to gain under 4 meV more in the first or 8 meV in the second, and that gain is counted. One that runs out of steps may have up to 50 meV left. The size correction (after Kumagai and Oba) uses a static permittivity of 5.4 to 9.3 by axis.", "Each charge's spin was chosen at a k-point that splits degenerate levels, and in PBEsol unless another came close there, so a higher one may be the true one. Only its likeliest places were calculated, so a lower one may have been missed. Only the nearest neighbours are listed, so longer bonds may be left out.", "The remaining notes are on the crystal's structure and ground state.", "The gap in r²SCAN+rVV10 is typically 20 to 30% too narrow, by our tests."], "caution": "Some of these results are doubtful; see the notes after them.", "values": {"stable_charges": null, "transition_levels": null, "formation_energy_with_fermi_level_at_valence_band_top_eV": null, "formation_energy_with_fermi_level_in_mid_gap_eV": null}, "structure": {"cell": {"a": 8.053, "c": 3.903}, "sites": [["Ca", "1a", 0, 0, 0], ["O", "3e", 0.3015, 0, 0], ["O", "3f", 0.7952, 0, 0.5], ["H", "6g", 0.0968, 0.4229, 0.0984], ["H", "6g", 0.1097, 0.7759, 0.5286], ["Br", "2d", "1/3", "2/3", 0.4447]], "relaxed_in": "r²SCAN+rVV10", "starting_structure": "a measured one from the Crystallography Open Database"}, "ground_state": {"method": "r²SCAN+rVV10", "program": "our DFT code", "energy_above_hull_meV_per_atom": 0, "magnetic_order": "none"}, "notes_on_the_results": {"notes": ["The band edges are HSE06's, by our DFT code, 5.4 eV apart. Aligned by the mean electrostatic potential, HSE06's valence-band top lies 0.44 eV below r²SCAN+rVV10's, and its conduction-band bottom 0.38 eV above r²SCAN+rVV10's, whose gap is 4.54 eV with the supercell's settings. Unless it is said below, a deep level stays put while those edges move, so its depth changes by that edge's shift.", "The defect's levels aren't settled, since at a charge of +2 the whole cell rearranged. Started from the same rearrangement, the perfect supercell gains nothing that matters in PBEsol, so the rearrangement is the defect's own, and reaches too far for this cell.", "The study goes on without counting those runs of the defect, so none of the numbers below is settled. That leaves no calculated state at a charge of +2, though one there may be stable. It may lie far lower, so any formation energy below may be far too high, and any charge beyond those that were calculated is a guess. As the Fermi level rises through the gap, the defect's charge goes from +1 to 0, then −2. (+1/0) lies 0.30 eV above the valence-band top and 5.07 eV below the conduction-band bottom. (0/−2) lies 2.27 eV above the valence-band top and 3.10 eV below the conduction-band bottom. It takes more than one electron at once (negative U), and there the charge −1 lies 0.49 eV higher. But one of the defect's orbitals is on the border between those that move with their band edge and those that don't, which leaves its donor level (between 5.07 and 5.37 eV below the conduction-band bottom) unsettled.", "At a charge of −2, it has 2 H at 0.97 to 1.02 Å, and 2 H atoms have moved 1.1 to 1.4 Å towards it. At a charge of 0, it has 3 H at 1.56 to 1.64 Å and 1 Br at 1.80 Å. At a charge of +1, with one unpaired electron and 83% of the atoms' spin on one O and two Br, it has 1 Br at 1.76 Å and 3 H at 1.78 to 1.84 Å, and one Br atom has moved 0.8 Å away from it.", "Formation energy, not settled: 1.57 eV with the Fermi level in mid-gap (2.10 eV at the valence-band top and −3.80 eV at the conduction-band bottom), under the conditions of growth that favour the defect most, with a chemical potential, counted from the element at 0 K, of −1.63 eV for O, in equilibrium with Br₂ gas at 1000 K and 1 bar, solid H₂O from the Materials Project and solid Ca(OH)₂ from the Materials Project. Under the conditions that favour it least, it costs 0.19 eV more. Where the energy is below zero, the defect would form until it had moved the Fermi level.", "At a charge of −1 the defect can capture a hole from the valence-band top, which frees 2.75 eV. Its luminescence isn't settled, since its levels aren't, so these numbers are only for information. The atoms then move, by 4.9 amu^½ Å in mass-weighted distance, and give 2.51 eV to phonons, so the emission peaks at 0.24 eV. Of that relaxation, 0.35 eV is the correction for the cell's size, mostly for the ions' polarisation beyond it. The motion and its forces are only those within the cell. By the forces that set off that motion, the phonons' mean energy is 53 meV, and so the Huang–Rhys factor is 48. That makes the band 0.86 eV wide at half its height in the cold, and 0.98 eV at 300 K. The two states' parabolas cross 0.01 eV up, which is the classical barrier to capture without light. Any error in HSE06's gap passes into these energies. This capture is at the level (0/−1), 2.75 eV above the valence-band top and 2.62 eV below the conduction-band bottom. That isn't among the levels above, since the state at a charge of −1 misses being stable by 0.49 eV where it comes nearest. In that state, with one unpaired electron and 94% of the atoms' spin on one O and one Br, it has 1 H at 1.02 Å, and one H atom has moved 1.0 Å towards it.", "At a charge of +2 at least one starting structure didn't settle, or rearranged the whole cell, and is left out.", "These further numbers aren't settled. A state at a charge of +2 isn't counted, since the whole cell rearranged. If it is counted, then by r²SCAN+rVV10's own states, at +2, +1, 0, −1 and −2, the uncounted state at a charge of +2 misses being stable by 0.05 eV.", "The remaining notes are on the crystal's structure and ground state.", "Its volume ends 5% smaller than in the measured structure from which it began. The calculation leaves out thermal and zero-point expansion."], "on_the_method": {"known_error": "This sort of defect wasn't checked systematically, but donors' levels deeper than 0.1 eV were 0.4 eV from measured ones on average, and anion vacancies' 0.6 eV; formation energies were 0.5 eV off for Schottky and Frenkel pairs, nearly all in halides, and a like calculation of neutral oxygen vacancies was 0.8 eV off."}}, "run_times": {"this_property": ["Our DFT code, r²SCAN single point, 2 runs (21 atoms): 8 s (45 k-points) and 10 s (250 k-points) on 4 vCPUs (AMD EPYC).", "Our DFT code, r²SCAN single point with band energies (21 atoms, 45 k-points, bands at 71 k-points): 7 s on 16 vCPUs (AMD EPYC).", "Our DFT code, r²SCAN single point with band energies (21 atoms, 45 k-points, bands at 4 k-points): 9 s on 4 vCPUs (AMD EPYC).", "Our DFT code, HSE06 single point (21 atoms, 36 k-points): 20 s on 16 vCPUs (Intel Xeon).", "Our DFT code, r²SCAN single point with band energies (21 atoms, 128 k-points, bands at 4 k-points): 12 s on 4 vCPUs (AMD EPYC).", "Our DFT code, r²SCAN DFPT Γ-point phonons, permittivity and Born charges with their ground state (21 atoms, 45 k-points, further k-points of its own for the field's response): 29 s on 16 vCPUs (AMD EPYC).", "pydefect, finite-size charge corrections, 18 runs: 2 to 4 s each on 4 vCPUs, summing to 44 s.", "Its runs, timed or not, include those on the perfect crystal, and any on an element, but not those behind its hull of competing phases."]}}